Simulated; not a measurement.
{"formula": "Ca2NiAs2", "space_group": "Cmc2_1", "property": "electric field gradients and quadrupole couplings", "method": {"name": "r²SCAN", "program": "our DFT code", "known_error": "In our tests on 74 crystals, none a known magnet or with a U, 83 quadrupole couplings lay typically 10% from the measured ones, but small ones can be far off, and in four salts with nearly degenerate d orbitals Fe's Mössbauer splittings were mostly 1.6 to 3 times too large."}, "notes": ["The gradients are for atoms at rest. Vzz is the tensor's principal value of largest size. A coupling is the size of eQVzz/h, for the isotope's tabulated quadrupole moment Q (Stone, IAEA, INDC(NDS)-0833, 2021). A site's number counts its element's sites in the structure's order.", "The gradient at Ni is less sure than the known error says. In our repeats of gradients over 0.3 × 10²¹ V/m² that passed our other checks, our DFT code's and VASP's sizes differed by over a quarter at 17 of 48 sites of Ni and 12 of 44 of Ir, against 4% of all others.", "The gradients are those of the magnetic state, whose order, uneven filling of the orbitals or slight distortion can give a site a gradient or an asymmetry that the structure's symmetry forbids. Where it makes a site's atoms differ, the largest is given. An NQR line leaves out the hyperfine field of that order, which would split it."], "caution": "Some of these results are doubtful; see the notes after them.", "structure": {"cell": {"a": 4.16, "b": 15.2, "c": 7.138}, "sites": [["Ca", "4a", 0, 0.0288, 0], ["Ca", "4a", 0, 0.2115, 0.3216], ["Ni", "4a", 0, 0.4085, 0.1396], ["As", "4a", 0, 0.159, 0.711], ["As", "4a", 0, 0.437, 0.7922]], "relaxed_in": "r²SCAN", "starting_structure": "a calculated one from the Alexandria database"}, "values": {"sites": {"Ca1": {"Vzz_1e21_V_per_m2": 1.46, "asymmetry": 0.16, "isotope": "43Ca", "quadrupole_coupling_size_MHz": 1.44, "highest_NQR_line_MHz": 0.309}, "Ca2": {"Vzz_1e21_V_per_m2": 2.46, "asymmetry": 0.68, "isotope": "43Ca", "quadrupole_coupling_size_MHz": 2.43, "highest_NQR_line_MHz": 0.495}, "Ni": {"Vzz_1e21_V_per_m2": -5.48, "asymmetry": 0.36, "isotope": "61Ni", "quadrupole_coupling_size_MHz": 21.4, "highest_NQR_line_MHz": 11.0}, "As1": {"Vzz_1e21_V_per_m2": -4.82, "asymmetry": 0.08, "Vzz_axis": "at 82° to its shortest bond (to Ni)", "isotope": "75As", "quadrupole_coupling_size_MHz": 36.3, "highest_NQR_line_MHz": 18.1}, "As2": {"Vzz_1e21_V_per_m2": 11.2, "asymmetry": 0.66, "Vzz_axis": "at 34° to its shortest bond (to Ni)", "isotope": "75As", "quadrupole_coupling_size_MHz": 84.2, "highest_NQR_line_MHz": 45.0}}}, "ground_state": {"method": "r²SCAN", "program": "our DFT code", "energy_above_hull_meV_per_atom": 90, "magnetic_order": "antiferromagnetic"}, "notes_on_the_results": {"notes": ["By Löwdin's projections, As1's p orbital along the axis of Vzz holds 1.44 electrons, and the two across it 1.37 each on average; As2's p orbital along the axis of Vzz holds 1.28 electrons, and the two across it 1.42 each on average. These counts move charge from anions to cations, so they compare only between sites with like neighbours, and to about 0.03 electron. In our tests an imbalance of under 0.2 electron followed the gradient poorly.", "At Ca1, Ca2 and Ni, a coarser mesh of k-points may change the gradient by up to a quarter, or by 0.04 × 10²¹ V/m² where it is small.", "The remaining notes are on the crystal's structure and ground state.", "Another structure of this formula, one from Alexandria in space group C2/m, lies 40 meV per atom below the crystal.", "Only some starts reach its moments, and DFT often gives such a metal moments that the real one lacks, so this one's may not be real."]}, "run_times": {"this_property": ["Our DFT code, r²SCAN single point with electric field gradients, 2 runs (20 atoms, spin-polarised): 2.3 min (216 k-points) and 4.3 min (396 k-points) on 16 vCPUs (Intel Xeon).", "Our DFT code, r²SCAN single point (20 atoms, 192 k-points, spin-polarised): 68 s on 16 vCPUs (AMD EPYC).", "Together these used 2.1 vCPU-hours."]}}